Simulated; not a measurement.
{"formula": "Rb2TbScTe4", "space_group": "P2/m", "property": "point defect", "of": {"defect": "Fe on Sc's site"}, "method": {"name": "r²SCAN+rVV10 supercell at one k-point, searched from several starting structures in PBEsol, corrected for its size, and set against HSE06's band edges", "program": "VASP 6.6.1, with our DFT code for the band edges and the permittivity, and pydefect 0.10.1 for the correction", "known_error": "Twenty-nine levels of Ti to Cu, nearly all in tetrahedral semiconductors, were 0.2 eV from measured ones on average, but both in gaps of over 3.5 eV were 0.8 too high; formation energies were 0.5 eV off for Schottky and Frenkel pairs, nearly all in halides, and a like calculation of neutral oxygen vacancies was 0.8 eV off."}, "notes": ["Charges from +3 to −3 were calculated, in a supercell of 48 atoms whose images lie 9.8 Å apart. There, at one mean-value k-point, away from Γ, VASP relaxed 37 defect structures with PBEsol, and then, with r²SCAN+rVV10, the best at each charge that the defect held. A relaxation stops, often at its first step in the second functional, once it is predicted to gain under 4 meV more in the first or 8 meV in the second, and that gain is counted. One that runs out of steps may have up to 50 meV left. The size correction (after Kumagai and Oba) uses a static permittivity of 7.8 to 15.7 by axis.", "Where Fe has a partly filled d or f shell, its levels are less sure, since r²SCAN misplaces such a shell.", "Only the nearest neighbours are listed, so longer bonds may be left out.", "The remaining notes are on the crystal's structure and ground state.", "Tb is calculated as trivalent, with its 4f electrons held in the core, so their moment and levels are left out. Its PAW file is pslibrary's, regenerated with an added f projector that was set by agreement with VASP.", "The gap in r²SCAN+rVV10 is typically 20 to 30% too narrow, by our tests."], "caution": "Some of these results are doubtful; see the notes after them.", "values": {"host_band_gap_eV": 1.72, "stable_charges": [0, -1], "transition_levels": [{"charges": "0/-1", "above_valence_band_eV": 0.72, "below_conduction_band_eV": 0.99}], "formation_energy_with_fermi_level_at_valence_band_top_eV": {"+1": 1.54, "0": 1.19, "-1": 1.91, "-2": 3.81}, "formation_energy_with_fermi_level_in_mid_gap_eV": 1.05, "growth_for_these_energies": {"favours_the_defect": "most", "chemical_potentials_from_elements_at_0_K_eV": {"Fe": 0.0, "Sc": -3.39}, "in_equilibrium_with": ["the phases into which the crystal would decompose, in its place", "solid RbScTe₂ (structure by analogy)", "solid RbFeTe₂ (structure by analogy)"]}, "unpaired_electrons": {"0": 5, "-1": 4}, "capture_of_a_carrier": {"charge_before": 0, "captures": "electron", "zero_phonon_line_eV": 1.0, "relaxation_energy_eV": 0.23, "mean_phonon_energy_meV": 16, "huang_rhys_factor": 14.7, "classical_barrier_to_nonradiative_capture_eV": 0.64, "emission_peak_if_radiative_eV": 0.77, "emission_width_at_300_K_eV": 0.26}}, "structure": {"cell": {"a": 7.626, "b": 4.399, "c": 8.792, "beta": 106.77}, "sites": [["Rb", "1a", 0, 0, 0], ["Rb", "1e", 0.5, 0.5, 0], ["Tb", "1f", 0, 0.5, 0.5], ["Sc", "1g", 0.5, 0, 0.5], ["Te", "2m", 0.2438, 0, 0.6996], ["Te", "2n", 0.2789, 0.5, 0.3059]], "relaxed_in": "r²SCAN+rVV10", "starting_structure": "a calculated one from the Alexandria database"}, "ground_state": {"method": "r²SCAN+rVV10", "program": "our DFT code", "energy_above_hull_meV_per_atom": 8, "magnetic_order_without_4f_moments": "none"}, "notes_on_the_results": {"notes": ["Aligned by the mean electrostatic potential, HSE06's valence-band top lies 0.19 eV below r²SCAN+rVV10's, and its conduction-band bottom 0.24 eV above r²SCAN+rVV10's, whose gap is 1.28 eV with the supercell's settings. Spin–orbit coupling is left out, and may narrow that gap by up to a few tenths of an eV. The 4f electrons of Tb are held in the core, so any band edge, level or trapping that they would bring is left out. Unless it is said below, a deep level stays put while those edges move, so its depth changes by that edge's shift.", "No positive state was found to be stable in the gap (though the crossing (+1/0) lies only 0.36 eV inside the valence band).", "At a charge of −1, with four unpaired electrons and 93% of the atoms' spin on one Fe, it has 6 Te at 2.96 Å, where Sc had 6 Te at 2.99 Å. At a charge of 0, with five unpaired electrons and 84% of the atoms' spin on one Fe, it has 6 Te at 2.88 Å, where Sc had 6 Te at 2.99 Å.", "These energies put the crystal 8 meV per atom above its competing phases of other formulas, which is within the functional's error, so it is taken as level with them, which narrows the chemical potentials' range or fixes them.", "At a charge of 0 the defect can capture an electron from the conduction-band bottom, which frees 1.00 eV. The atoms then move, by 2.6 amu^½ Å in mass-weighted distance, and give 0.23 eV to phonons, so the emission peaks at 0.77 eV. Of that relaxation, 0.12 eV is the correction for the cell's size, mostly for the ions' polarisation beyond it. The motion and its forces are only those within the cell. By the forces that set off that motion, the phonons' mean energy is 16 meV, and so the Huang–Rhys factor is 15. That makes the band 0.14 eV wide at half its height in the cold, and 0.26 eV at 300 K. The two states' parabolas cross 0.64 eV up, which is the classical barrier to capture without light. Any error in HSE06's gap passes into these energies. Stiff modes rule the phonons' mean energy, so the Huang–Rhys factor is a lower bound. This isn't the light of a transition within Fe's own d or f shells, which wasn't calculated. In our tests in GaN, this method's emission peaks were 0.15 to 0.9 eV too low.", "With the Fermi level at the valence-band top, the formation energy is 2.58 eV at a charge of +3 and 8.17 eV at −3. By these runs those charges are never stable, and in a larger cell the defect may not keep them."]}, "run_times": {"this_property": ["Our DFT code, r²SCAN single point, 2 runs (8 atoms): 7 s (36 k-points) and 17 s (140 k-points) on 4 vCPUs (Intel Xeon).", "Our DFT code, r²SCAN single point with band energies (8 atoms, 36 k-points, bands at 96 k-points): 14 s on 16 vCPUs (Intel Xeon).", "Our DFT code, r²SCAN single point with band energies, 2 runs (8 atoms): 12 s (36 k-points, bands at 21 k-points) and 13 s (72 k-points, bands at 4 k-points) on 4 vCPUs (Intel Xeon).", "Our DFT code, HSE06 single point with band energies (8 atoms, 48 k-points, bands at 1 k-point): 1.9 min on 16 vCPUs (Intel Xeon).", "Our DFT code, r²SCAN DFPT Γ-point phonons, permittivity and Born charges with their ground state (8 atoms, 80 k-points, 384-point k-mesh for the field's response in a reduced basis, 672-point k-mesh for the sum of the electric susceptibility): 9.0 min on 16 vCPUs (Intel Xeon).", "pydefect, finite-size charge corrections, 45 runs: 2 to 4 s each on 4 vCPUs, summing to 2.0 min.", "Its runs, timed or not, include those on the perfect crystal, and any on an element, but not those behind its hull of competing phases."]}}